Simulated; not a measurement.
{"formula": "Mg2HgSe3", "space_group": "Cc", "property": "point defect", "of": {"defect": "Mn on Mg's site", "site": ["Mg", "4a", 0, 0.0821, 0]}, "method": {"name": "HSE06 supercell at one k-point, with the atoms held where r²SCAN+rVV10 left them after a search in PBEsol, and corrected for its size", "program": "VASP 6.6.1, with our DFT code for the band gap and the permittivities, and pydefect 0.10.1 for the correction", "known_error": "Twelve levels of V to Ni in five semiconductors, none an oxide or halide, lay 0.2 eV too near the valence band on average and up to 0.75."}, "notes": ["Charges from +3 to −1 were calculated, in a supercell of 48 atoms whose images lie 11.2 Å apart. There, at one mean-value k-point, away from Γ, VASP relaxed 26 defect structures with PBEsol, and then, with r²SCAN+rVV10, the best at each charge that the defect held. A relaxation stops, often at its first step in the second functional, once it is predicted to gain under 4 meV more in the first or 8 meV in the second, and that gain is counted. One that runs out of steps may have up to 50 meV left. The size correction (after Kumagai and Oba) uses a static permittivity of 9.6 to 10.8 by axis. Of two sites it is on the one that is lowest at a charge of +3, by 0.05 eV in PBEsol. Its other charges were started only there, and on another site its levels may differ.", "Where Mn has a partly filled d or f shell, its levels are less sure, since its structures and spins come from semilocal functionals, and a hybrid too can misplace such a shell.", "Only the nearest neighbours are listed, so longer bonds may be left out.", "The remaining notes are on the crystal's structure and ground state.", "The gap in r²SCAN+rVV10 is typically 20 to 30% too narrow, by our tests."], "caution": "Some of these results are doubtful; see the notes after them.", "values": {"host_band_gap_eV": 2.2, "stable_charges": null, "transition_levels": [{"charges": "+1/0", "above_valence_band_eV": null, "below_conduction_band_eV": null}]}, "structure": {"cell": {"a": 7.337, "b": 12.709, "c": 7.361, "beta": 109.6}, "sites": [["Mg", "4a", 0, 0.0821, 0], ["Mg", "4a", 0.0043, 0.2491, 0.5003], ["Hg", "4a", 0.0036, 0.4137, -0.0001], ["Se", "4a", 0.3707, 0.0876, 0.116], ["Se", "4a", 0.3745, 0.2571, 0.6309], ["Se", "4a", 0.3896, 0.4161, 0.1309]], "relaxed_in": "r²SCAN+rVV10", "starting_structure": "a calculated one from the Alexandria database"}, "ground_state": {"method": "r²SCAN+rVV10", "program": "our DFT code", "energy_above_hull_meV_per_atom": 33, "magnetic_order": "none"}, "notes_on_the_results": {"notes": ["VASP then ran HSE06 on three of the defect's structures and on the perfect cell, with the atoms held. Those are the states that were stable in r²SCAN or might become so, with any other spin that lay lowest in PBEsol but that neither of the two could hold, and the hybrid hasn't tested any other charge. The valence-band top is the perfect cell's highest level, moved by r²SCAN's step from its k-point to the true top, and the gap of 2.2 eV is HSE06's by our DFT code. These values leave out spin–orbit coupling, which narrows the ground state's gap by 0.10 eV.", "A carrier is widely spread in the hybrid. In so small a cell its exchange with itself and the size correction then make its level too deep, so that isn't settled.", "As the Fermi level rises through the gap, the defect's charge seems to go from +1 to 0. (+1/0) isn't settled, and came out 0.10 eV above the valence-band top and 2.10 eV below the conduction-band bottom. No negative state was found to be stable in the gap.", "Counting from the valence-band top, the study from r²SCAN+rVV10's energies, in the same gap, has (+2/0) at 0.14 eV.", "At a charge of +1, with four unpaired electrons and 89% of the atoms' spin on one Mn, it has 4 Se at 2.46 to 2.51 Å, where Mg had 4 Se at 2.56 Å. At a charge of 0, with five unpaired electrons and 98% of the atoms' spin on one Mn, it has 4 Se at 2.54 Å, where Mg had 4 Se at 2.56 Å.", "At a charge of +1 a carrier has a wide orbital, which in so small a cell gains up to 0.10 eV too much by exchange with itself, so it may be bound that much less."]}, "run_times": {"this_property": ["Our DFT code, r²SCAN single point, 2 runs (12 atoms): 9 s (3×3×3 k-mesh) and 46 s (5×5×5 k-mesh) on 4 vCPUs.", "Our DFT code, r²SCAN single point with band energies, 2 runs (12 atoms, 3×3×3 k-mesh): 12 s (bands at 13 k-points) and 52 s (bands at 78 k-points) on 4 vCPUs.", "Our DFT code, HSE06 single point with band energies (12 atoms, 3×3×3 k-mesh, bands at 2 k-points): 83 s on 16 vCPUs (AMD EPYC).", "Our DFT code, r²SCAN single point with band energies (12 atoms, 4×4×4 k-mesh, bands at 4 k-points): 14 s on 4 vCPUs (AMD EPYC 9R45).", "Our DFT code, r²SCAN DFPT Γ-point phonons, permittivity and Born charges with their ground state (12 atoms, 60 k-points, further k-points of its own for the field's response): 4.9 min on 4 vCPUs (AMD EPYC 9R45).", "pydefect, finite-size charge corrections, 29 runs: 1 to 3 s each on 4 vCPUs, summing to 65 s.", "Its runs, timed or not, include those on the perfect crystal, and the semilocal search for the defect's structures."]}}